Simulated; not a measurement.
{"formula": "CoCl2", "space_group": "R-3m", "property": "relaxed structure and ground state", "method": {"name": "rev-vdW-DF2", "program": "VASP 6.6.1", "in_general": "The crystal is relaxed with density functional theory in VASP, a plane-wave PAW code, using rev-vdW-DF2, a nonlocal van der Waals functional, with spin. DFT starts from a learned potential's guess (PET-MAD or PET-OMat) where that lies near the starting structure, and from the starting structure too where the guess goes far. A few collinear magnetic orders are tried wherever a moment survives, and the relaxation keeps the starting symmetry unless such an order lowers it. All this is at 0 K, for perfectly ordered crystals, without zero-point energy, spin–orbit coupling or a Hubbard U. VASP gives the energies, forces and stresses, and our own optimiser moves the atoms and the cell, with the stress corrected for the finite cutoff.", "caveats": ["This functional's exchange is a GGA's, which makes a magnetic insulator's gap far too narrow, or closes it. In our test rev-vdW-DF2 gave NiCl₂ 1.0 eV, where HSE06 gave 4.2."]}, "notes": ["This functional's exchange is a GGA's, which makes a magnetic insulator's gap far too narrow, or closes it. In our test rev-vdW-DF2 gave NiCl₂ 1.0 eV, where HSE06 gave 4.2."], "structure": {"cell": {"a": 3.49, "c": 17.138}, "sites": [["Co", "3a", 0, 0, 0], ["Cl", "6c", 0, 0, 0.2551]], "relaxed_in": "rev-vdW-DF2", "starting_structure": "a measured one from the Crystallography Open Database", "before_relaxation": {"space_group": "R-3m", "cell": {"a": 3.543, "c": 17.431}, "sites": [["Co", "3a", 0, 0, 0], ["Cl", "6c", 0, 0, 0.25]]}}, "values": {"volume_Å3_per_atom": 20.08, "density_g_per_cm3": 3.58, "formation_energy_eV_per_atom": -0.704, "band_gap_eV": 0.16, "least_direct_gap_eV": 0.18, "magnetic_order": "antiferromagnetic", "net_spin_moment_μB_per_formula_unit": 0.0, "largest_atomic_spin_moment_μB": 2.48}, "measured": ["Measured at an unlisted temperature: a = 3.543 Å and c = 17.431 Å (Zeitschrift für Kristallographie 88, 136, 1934; COD 1011293). Cells that old were often given in kX units, and so may be 0.2% too short. The relaxed volume is 4.6% smaller. In the measured cell, the relaxed fractional coordinates put every atom within 0.09 Å of its measured place."], "notes_on_the_results": {"notes": ["Relaxed CoCl₂: space group R-3m, 3 atoms in the primitive cell, 20.08 Å³ per atom, 3.58 g/cm³", "Neighbours: Co has 6 Cl at 2.42 Å [CoCl₆ octahedron]. Cl has 3 Co at 2.42 Å. The shortest Co–Co distance is 3.49 Å.", "The strongest bonds, judged by their lengths, form layers, and the shortest contact between those is Cl–Cl at 3.64 Å.", "DFT ends in this structure both from the starting structure and from a learned potential's guess.", "Formation energy: −0.704 eV per atom, from ferromagnetic hcp Co (space group P6_3/mmc) and Cl₂ molecules.", "Magnetism: antiferromagnetic, with no net moment. Spins are parallel out to 3.49 Å, and opposed in half of the Co–Co pairs at 6.05 Å and in half at 6.98 Å. The spins form alternating (001) layers, 5.7 Å apart. The moments within atomic spheres, whose radii are about 0.4 of each atom's shortest bond and so grow with it, are Co ±2.48, Cl ±0.18 μB.", "This is the lowest state found from 23 collinear starts. On one structure close to the final one, rougher runs with fewer k-points give the states these energies in meV per Co, by the share of Co–Co pairs that are opposed: this order (none at 3.49 Å and half at 6.05 Å), −5.9; parallel, 0; 2/3 at 3.49 Å and half at 6.05 Å, +26; 2/3 at 3.49 Å and 2/3 at 6.05 Å, +28. With each relaxed and with the full k-points, this state lies 5.8 meV per Co below parallel spins.", "Band gap (rev-vdW-DF2): 0.16 eV, indirect. The least direct gap is 0.18 eV. That is in the zone of the magnetic cell, which is twice as large as the crystal's primitive cell and folds its bands."]}, "run_times": {"this_calculation": ["VASP, rev-vdW-DF2 single point, 42 runs: from 13 s (3 atoms, 256 k-points, light settings) to 3.3 min (12 atoms, 64 k-points, spin-polarised, light settings) on 16 vCPUs, summing to 50 min.", "The learned potential PET-OMat, finite-difference Hessian to precondition DFT's relaxation, 17 runs: from 7 s to 10 s (both of those: 3 atoms) on 4 vCPUs (AMD EPYC), summing to 2.4 min.", "VASP, rev-vdW-DF2 relaxation, 17 runs (spin-polarised): from 89 s (3 atoms, 196 k-points, 3 steps) to 37 min (12 atoms, 96 k-points, 10 steps) on 16 vCPUs, summing to 2.4 h.", "VASP, rev-vdW-DF2 single point with band energies (6 atoms, 196 k-points, bands at 195 k-points, spin-polarised): 2.3 min on 16 vCPUs (Intel Xeon).", "Together these used 53 vCPU-hours."]}}